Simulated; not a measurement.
{"formula": "Sc3Sn7", "space_group": "Cmmm", "property": "orbital make-up of the electronic states", "method": {"name": "r²SCAN, with Löwdin's projections of the states", "program": "our DFT code", "known_error": "In our tests on 61 crystals, our DFT code and VASP agreed within 0.05 eV on a centre and 1 point on a share nine times in ten, but another choice of orbitals often changes a share by 10 to 60% of itself, and typically moves a centre by 0.1 eV, or by 0.3 for an early metal's d and 0.7 for a metal's p."}, "notes": ["Our DFT code projects the states on free atoms' orbitals, made orthogonal by Löwdin's method, and our own script averages over energy, so counts and shares are approximate.", "A shell's centre is the mean energy of the middle 80% of its filled states, over all its element's atoms, and its marks are the means around their 10% and 90% points. Its count includes its share of the bonds, so a formally empty shell has one too.", "Energies are from the Fermi level, and states are counted down to −17 eV. A shell may have gaps between its marks, so its centre is a mean and needn't be a level. Weight in a distant band can pull a mark far out, and the centre too.", "Densities of states are of both spins, and are converged to about 5%, except beside narrow peaks and in dips. Those at the Fermi level are averaged over about 0.1 eV, so beside a steep edge they take in its tail.", "The rest of the states lies in shells that aren't named, such as most elements' outer s, or in no orbital, as between the atoms. Most metals' empty p shells aren't projected on, so their neighbours' counts and shares take in part of that weight.", "The d shell of Sc is wide enough to take in part of the neighbours' states, so its weight in the filled states and at the Fermi level can be too high.", "These states are calculated without spin–orbit coupling, which would split Sn 5p.", "The remaining notes are on the crystal's structure and ground state.", "r²SCAN puts grey tin, the reference for Sn, about 0.1 eV per atom too far below white tin, the metal (against the real difference in Mehl et al., arXiv:2010.07168). So a metal's formation energy can be about 0.1 eV too high for each Sn atom, as our fit to measured intermetallics also finds, with a wide scatter. That changes its energy above the hull only where elemental Sn is a competing phase."], "structure": {"cell": {"a": 4.317, "b": 25.698, "c": 4.317}, "sites": [["Sc", "2a", 0, 0, 0], ["Sc", "4i", 0, 0.1891, 0], ["Sn", "2c", 0.5, 0, 0.5], ["Sn", "4i", 0, 0.4018, 0], ["Sn", "4j", 0, 0.0986, 0.5], ["Sn", "4j", 0, 0.289, 0.5]], "relaxed_in": "r²SCAN", "starting_structure": "a calculated one from the Open Quantum Materials Database"}, "values": {"filled_shells": {"Sc 3d": {"electrons_per_atom": 1.9, "centre_eV": -1.91, "lower_mark_eV": -6.0, "upper_mark_eV": -0.3}, "Sn 5s": {"electrons_per_atom": 1.5, "centre_eV": -7.27, "lower_mark_eV": -10.3, "upper_mark_eV": -2.3}, "Sn 5p": {"electrons_per_atom": 2.7, "centre_eV": -3.31, "lower_mark_eV": -8.1, "upper_mark_eV": -0.8}}, "states_at_the_fermi_level_per_eV_per_atom": 0.37, "mean_states_per_eV_per_atom_in_ranges_from_the_fermi_level": {"−1.5 to 0 eV": 0.51, "−0.3 to 0 eV": 0.43, "0 to 0.3 eV": 0.37, "0 to 1.5 eV": 0.72}, "shares_at_the_fermi_level_percent": {"Sn 5p": 43, "Sc 3d": 42, "Sn 5s": 10, "the rest": 5}, "states_at_the_fermi_level_per_eV_per_atom_of_its_element": {"Sc 3d": 0.52, "Sn 5s": 0.056, "Sn 5p": 0.23}}, "ground_state": {"method": "r²SCAN", "program": "our DFT code", "energy_above_hull_meV_per_atom": 77, "magnetic_order": "none"}, "notes_on_the_results": {"notes": ["Within 1.5 eV of the Fermi level the density of states, per eV and atom and averaged over about 0.1 eV, is highest (1.25) at the upper end of that range. Within 1.5 eV of the Fermi level it is lowest (0.33) at +0.05 eV.", "The remaining notes are on the crystal's structure and ground state.", "Another structure of this formula, one from OQMD in space group Cmmm too but with its atoms arranged differently, lies 33 meV per atom below the crystal."]}, "run_times": {"this_property": ["Our DFT code, r²SCAN single point with density of states (10 atoms, 8×8×8 k-mesh, 3,840-point k-mesh for the density of states): 54 s on 16 vCPUs (AMD EPYC)."]}}